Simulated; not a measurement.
{"formula": "Pd7GeSb2", "space_group": "I4/mmm", "property": "optical response and colour of a metal", "method": {"name": "r²SCAN", "program": "dft", "known_error": "In our tests on 21 metals, its reflectance near 633 nm missed the measured one by 4 percentage points in the median, but by 19 to 28 in copper, TiN and AuAl₂, and in an earlier test by 38 in VN."}, "notes": ["The spectrum is that of independent particles, without local fields or spin–orbit coupling. The free electrons' damping isn't calculated, but taken as 0.1 eV. The transitions between bands are smeared by 0.1 eV, and their lifetimes, which would smooth peaks and dips, are left out.", "A reflectance is a flat surface's at normal incidence, and the colour is that of its mirror reflection in daylight. They and ε are means over polarisations. The film is free-standing and has that mean ε, and the sunlight is AM1.5G. The sphere is far smaller than the wavelength, and a value for a range is a mean over photon energy.", "The lowest plasmon is taken as the first energy at which ε₁ rises through zero with an ε₂ under 2, or under 5 if that zero is sharp."], "values": {"unscreened_plasma_energy_of_free_electrons_eV": 3.88, "least_unscreened_plasma_energy_over_polarisations_eV": 3.77, "polarisation_of_plasmon_and_onset": "none, as they are those of the mean ε", "lowest_plasmon_eV": null, "interband_onset_eV": null, "reflectance_percent": {"450 nm": 55, "550 nm": 62, "633 nm": 63, "650 nm": 63}, "permittivity_at_633_nm": {"ε1": -6.8, "ε2": 20}, "interband_ε2": {"0.5 eV": 75, "0.75 eV": 82, "1 eV": 54, "1.25 eV": 40, "1.5 eV": 27, "2 eV": 19, "3 eV": 10, "5 eV": 6.3}, "plasmonic_quality_−ε1/ε2_at_633_nm": 0.35, "colour_CIELAB": {"L*": 83, "a*": -1, "b*": 6, "C*": 6}, "sunlight_absorbed_by_an_opaque_piece_percent": 36, "daylight_through_a_10_nm_film_percent": 25, "width_of_hyperbolic_range_eV": 0.0, "absorption_of_a_small_sphere_in_water_um2_per_um3": {"400 to 700 nm": 19, "700 to 1350 nm": 4.2}, "mean_interband_ε2_from_800_to_2500_nm": 57}, "structure": {"cell": {"a": 3.967, "c": 22.135}, "sites": [["Pd", "2a", 0, 0, 0], ["Pd", "4d", 0, 0.5, 0.25], ["Pd", "8g", 0, 0.5, 0.086], ["Ge", "2b", 0, 0, 0.5], ["Sb", "4e", 0, 0, 0.1668]], "relaxed_in": "r²SCAN", "starting_structure": "a calculated one from the Alexandria database"}, "ground_state": {"method": "r²SCAN", "program": "dft", "energy_above_hull_meV_per_atom": 93, "magnetic_order": "none"}, "notes_on_the_results": {"notes": ["The free electrons' plasma energy is 3.88 eV (3.8 across c and 4.1 along c). The mean ε₁ first rises through zero at 0.40 eV, but with an ε₂ of 75 that is too damped to count as a plasmon. The mean ε has no plasmon up to 24 eV.", "Up to 8 eV, the mean ε₂ of the transitions between bands has a local peak of 97 at 0.6 eV. It is already over 1 at 0.3 eV, the lowest energy that is looked at, so no onset is given.", "At 633 nm, by axis, ε is −1.9 + 22i across c and −17 + 14i along c. Depending on the polarisation, it reflects 57% across c and 75% along c, a contrast of 18 points.", "The absorption of a small sphere of it in water has no strong, clear peak between 0.5 and 5 eV, but rises to 68 μm² per μm³ by 5 eV. The sphere's plasmon needs ε₁ near −3.5 and a small ε₂.", "From 7.21 eV to 7.75 eV, ε₁ is negative for one polarisation and positive for another, and that is the widest of several such stretches. But to count as hyperbolic it has to be larger in size than ε₂ in both, and no such range is 0.05 eV wide. Within that stretch it comes nearest at 7.36 eV, where ε is 0.09 + 3.9i across c and −0.79 + 2.9i along c."]}, "run_times": {"this_property": ["r²SCAN single point with independent-particle optics (10 atoms, 324 k-points, 162-point k-mesh for the optics, 175 bands, k·p interpolation between the k-points): 3.1 min on 4 vCPUs (Intel Xeon)."]}}